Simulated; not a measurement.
{"formula": "Lu2NiMnO6", "space_group": "P2_1/c", "property": "infrared spectrum", "method": {"name": "r²SCAN+U (U = 2.4 eV on Ni and 1.7 eV on Mn), from the harmonic vibrations at Γ and the Born charges, with those charges from Berry phases, and with the electronic permittivity in HSE06", "program": "dft", "known_error": "In our tests of r²SCAN on 200 measured infrared and Raman lines of 41 crystals, half of the frequencies were within 1.6% and nine in ten within 7%, soft ones worst, but no intensity was compared with a measurement; none of those tests was on a magnet."}, "notes": ["In our tests HSE06's electronic permittivity was 5% below the measured one in MnO, and 7 to 25% below PBEsol+U's in four oxides.", "By symmetry, the optical modes are 12Ag + 12Bg, seen in Raman spectra alone; and 17Au + 16Bu, seen in infrared spectra alone.", "Only a few kinds of bond are examined in naming a mode's motion, so it may also stretch others.", "The lines are at their harmonic, transverse frequencies. Stability away from Γ wasn't calculated. Intensities are areas, averaged over directions and for a mole of the formula as it's written. A relative one has the largest as 100, and is null where symmetry forbids the line. Brackets give the direction of the field that is absorbed. Only the main shares of the kinetic energy are given.", "The remaining notes are on the crystal's structure and ground state.", "In our tests on oxides, the gap in r²SCAN with a U missed measured ones by 0.5 eV on average, and was about as often too wide as too narrow.", "r²SCAN+U can choose the wrong magnetic order, or give one to a crystal that really has none."], "caution": "Some of these results are doubtful; see the notes after them.", "values": {"infrared_active_lines": 33, "strongest_line_cm-1": 471, "its_intensity_km_per_mol": 1039, "total_intensity_km_per_mol": 8172, "highest_polar_longitudinal_frequency_cm-1": 695, "lines": [{"frequency_cm-1": 77, "symmetry": "Au (∥ b)", "relative_intensity": 0, "raman_active": false, "kinetic_energy": "Lu 83%"}, {"frequency_cm-1": 103, "symmetry": "Bg", "relative_intensity": null, "raman_active": true, "kinetic_energy": "Lu 95%"}, {"frequency_cm-1": 108, "symmetry": "Ag", "relative_intensity": null, "raman_active": true, "kinetic_energy": "Lu 96%"}, {"frequency_cm-1": 112, "symmetry": "Au (∥ b)", "relative_intensity": 0, "raman_active": false, "kinetic_energy": "Lu 86%"}, {"frequency_cm-1": 121, "symmetry": "Ag", "relative_intensity": null, "raman_active": true, "kinetic_energy": "Lu 97%"}, {"frequency_cm-1": 129, "symmetry": "Bu (⊥ b)", "relative_intensity": 0, "raman_active": false, "kinetic_energy": "Lu 85%"}, {"frequency_cm-1": 134, "symmetry": "Bg", "relative_intensity": null, "raman_active": true, "kinetic_energy": "Lu 86%"}, {"frequency_cm-1": 135, "symmetry": "Ag", "relative_intensity": null, "raman_active": true, "kinetic_energy": "Lu 93%"}, {"frequency_cm-1": 163, "symmetry": "Bg", "relative_intensity": null, "raman_active": true, "kinetic_energy": "Lu 99%"}, {"frequency_cm-1": 164, "symmetry": "Bu (⊥ b)", "relative_intensity": 34, "raman_active": false, "kinetic_energy": "O 41%, Lu 31%"}, {"frequency_cm-1": 173, "symmetry": "Au (∥ b)", "relative_intensity": 0, "raman_active": false, "kinetic_energy": "Ni 42%, O 29%, Mn 16%"}, {"frequency_cm-1": 176, "symmetry": "Bu (⊥ b)", "relative_intensity": 29, "raman_active": false, "kinetic_energy": "Lu 35%, Ni 28%, O 25%"}, {"frequency_cm-1": 184, "symmetry": "Bu (⊥ b)", "relative_intensity": 0, "raman_active": false, "kinetic_energy": "Ni 60%, Mn 20%, O 16%"}, {"frequency_cm-1": 197, "symmetry": "Au (∥ b)", "relative_intensity": 8, "raman_active": false, "kinetic_energy": "Ni 49%, Lu 26%"}, {"frequency_cm-1": 216, "symmetry": "Au (∥ b)", "relative_intensity": 5, "raman_active": false, "kinetic_energy": "Ni 63%, Mn 15%"}, {"frequency_cm-1": 260, "symmetry": "Au (∥ b)", "relative_intensity": 0, "raman_active": false, "kinetic_energy": "O 48%, Ni 42%"}, {"frequency_cm-1": 263, "symmetry": "Bg", "relative_intensity": null, "raman_active": true, "kinetic_energy": "O 89%"}, {"frequency_cm-1": 273, "symmetry": "Au (∥ b)", "relative_intensity": 24, "raman_active": false, "kinetic_energy": "O 44%, Mn 39%, Ni 17%"}, {"frequency_cm-1": 274, "symmetry": "Bu (⊥ b)", "relative_intensity": 45, "raman_active": false, "kinetic_energy": "Ni 57%, O 32%"}, {"frequency_cm-1": 283, "symmetry": "Bu (⊥ b)", "relative_intensity": 35, "raman_active": false, "kinetic_energy": "Ni 65%, O 28%"}, {"frequency_cm-1": 284, "symmetry": "Ag", "relative_intensity": null, "raman_active": true, "kinetic_energy": "O 92%"}, {"frequency_cm-1": 295, "symmetry": "Bu (⊥ b)", "relative_intensity": 2, "raman_active": false, "kinetic_energy": "Mn 40%, Ni 30%, O 22%"}, {"frequency_cm-1": 305, "symmetry": "Au (∥ b)", "relative_intensity": 31, "raman_active": false, "kinetic_energy": "Ni 45%, Mn 31%, O 20%"}, {"frequency_cm-1": 312, "symmetry": "Ag", "relative_intensity": null, "raman_active": true, "kinetic_energy": "O 97%"}, {"frequency_cm-1": 321, "symmetry": "Au (∥ b)", "relative_intensity": 0, "raman_active": false, "kinetic_energy": "O 63%, Mn 26%"}, {"frequency_cm-1": 336, "symmetry": "Bg", "relative_intensity": null, "raman_active": true, "kinetic_energy": "O 99%"}, {"frequency_cm-1": 354, "symmetry": "Bg", "relative_intensity": null, "raman_active": true, "kinetic_energy": "O 97%"}, {"frequency_cm-1": 357, "symmetry": "Bu (⊥ b)", "relative_intensity": 2, "raman_active": false, "kinetic_energy": "O 70%, Mn 24%"}, {"frequency_cm-1": 357, "symmetry": "Ag", "relative_intensity": null, "raman_active": true, "kinetic_energy": "O 99%"}, {"frequency_cm-1": 375, "symmetry": "Au (∥ b)", "relative_intensity": 0, "raman_active": false, "kinetic_energy": "O 79%, Mn 15%"}, {"frequency_cm-1": 392, "symmetry": "Bu (⊥ b)", "relative_intensity": 3, "raman_active": false, "kinetic_energy": "O 66%, Mn 29%"}, {"frequency_cm-1": 415, "symmetry": "Au (∥ b)", "relative_intensity": 44, "raman_active": false, "kinetic_energy": "O 63%, Mn 31%"}, {"frequency_cm-1": 419, "symmetry": "Bu (⊥ b)", "relative_intensity": 23, "raman_active": false, "kinetic_energy": "O 57%, Mn 35%"}, {"frequency_cm-1": 427, "symmetry": "Bg", "relative_intensity": null, "raman_active": true, "kinetic_energy": "O 98%"}, {"frequency_cm-1": 440, "symmetry": "Ag", "relative_intensity": null, "raman_active": true, "kinetic_energy": "O 99%"}, {"frequency_cm-1": 440, "symmetry": "Au (∥ b)", "relative_intensity": 33, "raman_active": false, "kinetic_energy": "O 66%, Mn 31%"}, {"frequency_cm-1": 455, "symmetry": "Bu (⊥ b)", "relative_intensity": 97, "raman_active": false, "kinetic_energy": "O 71%, Mn 27%"}, {"frequency_cm-1": 471, "symmetry": "Bu (⊥ b)", "relative_intensity": 100, "raman_active": false, "kinetic_energy": "O 72%, Mn 25%"}, {"frequency_cm-1": 478, "symmetry": "Ag", "relative_intensity": null, "raman_active": true, "kinetic_energy": "O 99%"}, {"frequency_cm-1": 497, "symmetry": "Bg", "relative_intensity": null, "raman_active": true, "kinetic_energy": "O 100%", "motion": "stretches Ni–O"}, {"frequency_cm-1": 498, "symmetry": "Ag", "relative_intensity": null, "raman_active": true, "kinetic_energy": "O 100%"}, {"frequency_cm-1": 502, "symmetry": "Au (∥ b)", "relative_intensity": 67, "raman_active": false, "kinetic_energy": "O 86%"}, {"frequency_cm-1": 510, "symmetry": "Au (∥ b)", "relative_intensity": 26, "raman_active": false, "kinetic_energy": "O 90%", "motion": "stretches Ni–O"}, {"frequency_cm-1": 524, "symmetry": "Ag", "relative_intensity": null, "raman_active": true, "kinetic_energy": "O 100%", "motion": "stretches Mn–O"}, {"frequency_cm-1": 528, "symmetry": "Bg", "relative_intensity": null, "raman_active": true, "kinetic_energy": "O 99%"}, {"frequency_cm-1": 537, "symmetry": "Bu (⊥ b)", "relative_intensity": 10, "raman_active": false, "kinetic_energy": "O 84%, Mn 16%", "motion": "stretches Mn–O"}, {"frequency_cm-1": 541, "symmetry": "Ag", "relative_intensity": null, "raman_active": true, "kinetic_energy": "O 100%"}, {"frequency_cm-1": 552, "symmetry": "Bu (⊥ b)", "relative_intensity": 0, "raman_active": false, "kinetic_energy": "O 99%"}, {"frequency_cm-1": 556, "symmetry": "Au (∥ b)", "relative_intensity": 38, "raman_active": false, "kinetic_energy": "O 94%", "motion": "stretches Mn–O and Ni–O"}, {"frequency_cm-1": 567, "symmetry": "Bg", "relative_intensity": null, "raman_active": true, "kinetic_energy": "O 100%"}, {"frequency_cm-1": 567, "symmetry": "Bu (⊥ b)", "relative_intensity": 77, "raman_active": false, "kinetic_energy": "O 89%", "motion": "stretches Mn–O and Ni–O"}, {"frequency_cm-1": 569, "symmetry": "Au (∥ b)", "relative_intensity": 3, "raman_active": false, "kinetic_energy": "O 86%", "motion": "stretches Mn–O"}, {"frequency_cm-1": 583, "symmetry": "Bu (⊥ b)", "relative_intensity": 46, "raman_active": false, "kinetic_energy": "O 90%", "motion": "stretches Mn–O and Ni–O"}, {"frequency_cm-1": 601, "symmetry": "Au (∥ b)", "relative_intensity": 3, "raman_active": false, "kinetic_energy": "O 74%, Mn 25%", "motion": "stretches Mn–O"}, {"frequency_cm-1": 606, "symmetry": "Bg", "relative_intensity": null, "raman_active": true, "kinetic_energy": "O 99%", "motion": "stretches Ni–O and Mn–O"}, {"frequency_cm-1": 641, "symmetry": "Bg", "relative_intensity": null, "raman_active": true, "kinetic_energy": "O 99%", "motion": "stretches Mn–O"}, {"frequency_cm-1": 647, "symmetry": "Ag", "relative_intensity": null, "raman_active": true, "kinetic_energy": "O 100%", "motion": "stretches Mn–O and Ni–O"}]}, "structure": {"cell": {"a": 5.146, "b": 5.508, "c": 8.991, "beta": 124.28}, "sites": [["Lu", "4e", 0.2266, 0.075, 0.7485], ["Ni", "2a", 0, 0, 0], ["Mn", "2d", 0.5, 0, 0.5], ["O", "4e", 0.1429, 0.1843, 0.4443], ["O", "4e", 0.26, 0.7053, 0.4381], ["O", "4e", 0.3763, 0.0422, 0.2585]], "relaxed_in": "r²SCAN+U (U = 2.4 eV on Ni and 1.7 eV on Mn)", "starting_structure": "a calculated one from the Open Quantum Materials Database"}, "ground_state": {"method": "r²SCAN+U", "program": "dft", "energy_above_hull_meV_per_atom": 0, "magnetic_order": "ferromagnetic"}, "notes_on_the_results": {"notes": ["The second strongest line, at 455 cm⁻¹, is 97% as strong as the strongest, so a small error could make them change places.", "The Born charges, as means over directions and each element's atoms, are 3.83 for Lu, 2.31 for Ni, 4.02 for Mn and −2.33 for O. A line's dipole needn't follow from the mean Born charges, since their principal values run from −3.55 to −1.47 for O."]}, "run_times": {"this_property": ["r²SCAN+U finite-difference Γ-point phonons with their ground state (20 atoms, 72 k-points, spin-polarised): 12 min on 16 vCPUs (Intel Xeon).", "r²SCAN+U single point with Berry-phase polarisation, 31 runs (20 atoms, 144 k-points, spin-polarised): 25 to 88 s each on 16 vCPUs, summing to 34 min.", "HSE06 single point (20 atoms, 24 k-points, spin-polarised): 63 s on 16 vCPUs (Intel Xeon).", "HSE06 DFPT permittivity and Born charges with their ground state (20 atoms, 24 k-points, further k-points of its own for the field's response, spin-polarised): 10 min on 32 vCPUs (Intel Xeon).", "Together these used 18 vCPU-hours."]}}